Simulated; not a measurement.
{"formula": "Ba6PtAu2O", "space_group": "P2_1/c", "property": "relaxed structure and formation energy", "method": {"name": "r²SCAN", "program": "our DFT code", "known_error": "On alloys and other crystals with few anions or none in our tests, it missed measured formation enthalpies by 0.05 eV per atom and volumes by 1.5% on average. Its competing phases and elements may have used any of our builds. Put on one zero, their energies agreed within 0.13 meV per atom in nine of ten, but about one magnetic run in fifty ended in another state."}, "notes": ["A learned potential took the relaxation's first steps, and DFT finished it. No distortion of lower symmetry was looked for, except any that an order of spins or orbitals brings, so the crystal may be unstable against one.", "The values with spin–orbit coupling rest on a further run, with no atom moved. All the others leave it out. In our tests on six compounds, our DFT code and VASP differed by 0.01 eV per atom on average in the coupling's effect on the formation energy.", "The hull is built from a list of measured and predicted phases of these elements, in the same method. Most of those were relaxed by a learned potential and then loosely by DFT, which in a few left the potential's cell as it was.", "In our tests the cohesive energies of 22 transition metals missed by 0.4 eV per atom on average, and a compound carries its elements' errors in proportion.", "The states at the Fermi level are averaged over about 0.1 eV.", "A label such as Ba1 counts that element's sites, in the structure's order.", "The formation energy is relative to bcc Ba, fcc Pt, fcc Au and O₂ molecules.", "Our list of phases has no other structure of this formula, so none was compared."], "values": {"formation_energy_eV_per_atom": -1.044, "energy_above_hull_meV_per_atom": 55, "cohesive_energy_eV_per_atom": 3.8, "band_gap_eV": 0.0, "states_at_fermi_level_per_eV_per_atom": 0.57, "unenhanced_sommerfeld_coefficient_mJ_per_K2_per_mol_of_atoms": 1.35, "density_g_per_cm3": 6.74, "volume_Å3_per_atom": 35.21, "magnetic_order": "none", "formation_energy_with_spin_orbit_eV_per_atom": -1.029, "band_gap_with_spin_orbit_eV": 0.0, "states_at_fermi_level_with_spin_orbit_per_eV_per_atom": 0.58, "dimensions_of_bonding": 3, "is_polar": false, "nearest_neighbours_Å": {"Ba–O": 2.77, "Ba–Pt": 3.07, "Ba–Au": 3.31}, "neighbours": {"Ba1": "1 O at 2.79 Å, 1 Pt at 3.16 Å, 3 Au (1 at 3.34, 1 at 3.47 and 1 at 3.92 Å) and 3 Ba (1 at 3.92, 1 at 3.94 and 1 at 3.96 Å)", "Ba2": "1 O at 2.91 Å, 1 Pt at 3.07 Å and 3 Au (1 at 3.39, 1 at 3.49 and 1 at 3.91 Å)", "Ba3": "1 O at 2.77 Å, 1 Pt at 3.09 Å and 2 Au at 3.31 and 3.42 Å", "Pt": "6 Ba (2 at 3.07, 2 at 3.09 and 2 at 3.16 Å) [octahedron]", "Au": "8 Ba (6 at 3.31 to 3.49 and 2 at 3.91 to 3.92 Å)", "O": "6 Ba (2 at 2.77, 2 at 2.79 and 2 at 2.91 Å) [OBa₆ octahedron]"}, "lowest_mixture_of_other_formulas": [{"formula": "BaAu", "space_group": "Pnma", "share_of_atoms": 0.4, "formation_energy_eV_per_atom": -0.789, "structure_is_from": "the Materials Project"}, {"formula": "Ba3Pt", "space_group": "R-3", "share_of_atoms": 0.4, "formation_energy_eV_per_atom": -0.579, "structure_is_from": "our own calculations"}, {"formula": "BaO", "space_group": "Fm-3m", "share_of_atoms": 0.2, "formation_energy_eV_per_atom": -2.759, "structure_is_from": "the Materials Project"}], "energy_above_that_mixture_meV_per_atom": 55}, "structure": {"cell": {"a": 7.606, "b": 8.327, "c": 13.447, "beta": 124.23}, "sites": [["Ba", "4e", 0.1426, 0.1753, 0.4431], ["Ba", "4e", 0.2691, 0.6975, 0.4401], ["Ba", "4e", 0.3817, 0.0329, 0.2651], ["Pt", "2a", 0, 0, 0], ["Au", "4e", 0.207, 0.0972, 0.7493], ["O", "2d", 0.5, 0, 0.5]], "relaxed_in": "r²SCAN", "before_relaxation": {"source": "a calculated one from the Alexandria database", "space_group": "P2_1/c", "cell": {"a": 7.672, "b": 8.436, "c": 13.612, "beta": 124.02}, "sites": [["Ba", "4e", 0.1406, 0.1753, 0.4424], ["Ba", "4e", 0.2694, 0.6969, 0.439], ["Ba", "4e", 0.385, 0.0325, 0.2642], ["Pt", "2a", 0, 0, 0], ["Au", "4e", 0.2056, 0.0993, 0.7488], ["O", "2d", 0.5, 0, 0.5]]}}, "notes_on_the_results": {"notes": ["No lower state came from starting with parallel spins."]}, "run_times": {"relaxation_and_ground_state": ["The learned potential PET-MAD, first guess at the structure, which DFT may not use (20 atoms): 18 s on 4 vCPUs (Intel Xeon).", "Our DFT code, r²SCAN single point, 4 runs (20 atoms): from 11 s (60 k-points, light settings) to 45 s (60 k-points, spin-polarised, light settings) on 16 vCPUs (Intel Xeon), summing to 2.2 min.", "Our DFT code, r²SCAN relaxation, 3 runs (20 atoms): from 41 s (60 k-points, 5 steps) to 47 s (60 k-points, 4 steps) on 16 vCPUs (Intel Xeon), summing to 2.2 min.", "Our DFT code, r²SCAN single point with band energies (20 atoms, 72 k-points, bands at 119 k-points): 53 s on 16 vCPUs (Intel Xeon).", "Our DFT code, r²SCAN single point with density of states (20 atoms, 36 k-points, 288-point k-mesh for the density of states): 24 s on 16 vCPUs (Intel Xeon).", "Our DFT code, r²SCAN+SOC single point with density of states (20 atoms, 36 k-points, 288-point k-mesh for the density of states): 2.3 min on 16 vCPUs (Intel Xeon).", "Together these used 2.1 vCPU-hours."]}}